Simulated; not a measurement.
{"material": "amorphous SiO₂/largely crystalline HfO₂ with an oxide layer of 50% Ba and 50% Rb", "family": "dipole layers between amorphous silica and largely crystalline hafnia", "design": {"dopant": "Ba", "codopant": "Rb", "share": 50}, "added_cations_1e14_per_cm2": {"Ba": 3.63, "Rb": 3.63}, "method": "Learned potentials made this structure. NEP89 quenched the two films, and PET-MAD relaxed them, and then, with every mass set to 25 u, melted the middle of the stack at 5000 K, held it at 3200 K for 4.5 ps, cooled it to 1400 K in 9 ps and then to 100 K, and relaxed it. r²SCAN in our DFT code at 500 eV (PAW, Γ point, dipole correction) then relaxed it for up to 12 steps, towards 0.12 eV/Å. Atoms tagged 0 stayed where the potentials put them, and those tagged 2 moved as one body. The undoped stacks' and crystalline oxides' values were calculated beforehand in our DFT code, with the same PAW files. A threshold shift is the vacuum step of a blank, which is the same stack with a layer of HfO₂, less this stack's.", "check_against_measurements": {"summary": "This method missed its check against measured shifts twice. At first, against the stack with no layer, only three of La, Al, Y, Mg and Sc had the right sign, where four were asked. The blank was brought in after that, and Ti, Ta, Sr and three lanthanides were tried, the last with Y standing in for them in the melt. Differences between layers were then 0.32 V off (root mean square), where 0.25 was allowed and predicting no change gives 0.44. Against the blank, ten of the 11 shifts were too negative, and two of the three measured as positive weren't reproduced. The most negative shift was about twice the largest reported for it, and for the four new elements with negative measured shifts, differences were no better than predicting none. So the check supports a large change's direction, and not its size. Most measured doses are unknown, and two values are inferred from abstracts. The other elements, and the gap, thickness and energy, are unchecked.", "properties": {"threshold shift": {"bar": "missed, with differences between layers 0.32 V off, where 0.25 was allowed and predicting no change gives 0.44, and two of three measured positive shifts not reproduced", "least_change_taken_as_resolved": "0.75 V"}}}, "limits": "There is no silicon channel, gate metal or fixed charge, and the layer was put at the interface by hand. The potentials have no explicit long-range electrostatics. PET-MAD's energies favour large dipoles more than r²SCAN's do, so it probably exaggerates differences between layers. The slab's free faces can set its gap. The melt's height is fixed by an assumed volume for each oxide, which the added thickness mostly repeats.", "zero_of_the_shifts": "The blank only adds HfO₂ to HfO₂, which should shift nothing, yet its vacuum step lies 0.26 ± 0.05 V from that of the stack with no layer, for an unknown cause. So the zero of these shifts is unsure by about that much, and those from the blank were mostly more negative than the measured ones.", "cells": 126, "threshold_shift_V": {"mean": -1.64, "standard_error": 0.106}, "added_thickness_angstrom": {"mean": 3.04, "standard_error": 0.03}, "slab_gap_r2SCAN_plus_HSE06_opening_eV": {"mean": 4.207, "standard_error": 0.074}, "energy_per_cation_from_crystalline_oxide_eV": {"mean": -1.59, "standard_error": 0.03}, "single_cells_shifts_V": [-2.17, -0.54, -2.11, -0.61, -3.29, -0.74, -0.48, -1.75, -3.11, -0.96, -0.88, -0.89, -0.89, -1.94, 0.4, -1.4, -2.44, -3.63, -3.01, -2.18, -3.39, -1.62, 0.05, -1.47, -2.26, -0.88, -0.6, -0.9, -1.4, -1.61, -2.93, -1.76, -2.43, 0.94, 1.52, -0.91, -1.74, -2.49, -2.28, -1.81, -2.53, -0.26, -1.61, -1.25, -1.83, 1.56, -0.72, -3.69, -1.54, -2.18, -2.28, -1.19, -1.86, -0.77, -0.33, -1.75, -1.71, -4.62, -0.53, -3.44, -0.98, -2.48, -2.3, -2.06, -3.75, -1.12, -3.57, -1.3, -1.25, -0.06, -2.55, -1.02, -1.75, -1.32, -2.39, -1.17, -3.02, -1.64, -2.1, -1.6, -0.05, -0.21, -3.26, 0.05, -1.65, -2.02, -0.23, -5.5, -3.75, -1.48, -1.21, -1.19, -0.78, -1.86, -1.76, -3.83, -0.15, -2.55, -1.13, -3.61, -1.58, -0.92, -1.47, -1.8, -0.04, -3.56, -2.49, -3.83, -2.01, -0.78, -2.01, -2.44, -0.41, -1.12, -2.34, -1.87, -1.76, -0.3, -0.3, -2.38, 0.24, -0.77, -1.83, -0.41, -2.23, -1.56], "report": "Means over 126 cells, each ± its standard error. Learned potentials melted, quenched and relaxed them, and r²SCAN relaxed their middles further.\nLeft out: 2 because an atom of the melt reached an outer face.\nThreshold shift from the blank: −1.64 ± 0.11 V. Single cells scatter by 1.19 V, with quartiles of −2.29, −1.63 and −0.88 V.\nThat is a dipole of −0.60 ± 0.04 D for each added cation, counted positive where the hafnia's side is positive.\nFrom the stack with no layer, the shift would be −1.38 ± 0.11 V. The check against measurements didn't settle which zero is better.\nFormal ionic charges on the same atoms, with no electronic screening, would give −1.84 ± 0.39 V from the blank.\nIn 4 of the cells, HSE06 at fixed atoms moves the shift by +0.01 ± 0.04 V. That isn't included.\nNo measured shift was compared for Ba.\nNo measured shift was compared for Rb.\nBa: effective coordination number 5.1, with Ba–O bonds of 2.66 Å. Of its oxygens, 44% also bind Si and 62% Hf. Its depths have a standard deviation of 2.1 Å.\nRb: effective coordination number 5.4, with Rb–O bonds of 2.91 Å. Of its oxygens, 66% also bind Si and 40% Hf. Its depths have a standard deviation of 2.2 Å.\nAgainst the stack with no layer, Si–O–Si bridges change by +0.5 ± 0.2 a cell, and oxygens on just one Si by −0.7 ± 0.3. Against the blank, whose HfO₂ itself opens about two bridges, they change by +2.5 ± 0.2 and −4.8 ± 0.3.\nCells with an O–O bond: 1.\nThickness added to the stack with no layer: +3.04 ± 0.03 Å. The melt was held 3.00 Å taller, by an assumed 41.3 Å³ for each added cation with its oxygen, so this thickness mostly repeats an input.\nGap of the whole slab: 4.21 ± 0.07 eV, against 5.09 in the blank. It is r²SCAN's mean of 3.26 eV, plus the 0.95 eV that HSE06 adds in 4 of the cells.\nIn r²SCAN the highest filled state lies 94% on O, with 15% in the two unmelted outer layers. In r²SCAN the lowest empty state lies 58% on O, 16% on Si, 12% on Hf, 8% on Rb, 6% on Ba, with 47% in the two unmelted outer layers. A state's shares are as our DFT code divides it among the atoms, and another division would give other shares.\nEnergy to take in a cation from BaO (space group 225, relaxed in r²SCAN in VASP) and Rb₂O (space group 225, relaxed in r²SCAN in VASP): −1.59 ± 0.03 eV. It includes what the fast quench leaves in the glass.\nr²SCAN's root mean square force on the melted atoms was 0.35 eV/Å before it relaxed them. The largest force left in a cell has a median of 0.10 eV/Å, and is at most 1.14.", "run_times": ["melt and quench of 2 cells with the learned potential PET-MAD, 64 runs (158 atoms): 2,030 to 7,822 s each on 4 vCPUs (AMD EPYC, Intel Xeon).", "r²SCAN relaxation in our DFT code, 126 runs (158 atoms): 132 to 1,208 s each on 16 vCPUs (AMD EPYC, Intel Xeon).", "HSE06 single point in our DFT code, 4 runs (158 atoms): 403 to 913 s each on 16 vCPUs (AMD EPYC, Intel Xeon)."]}